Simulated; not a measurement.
{"formula": "Ba3Lu4O9", "space_group": "R32", "property": "core-level binding energy in X-ray photoemission", "of": {"line": "Lu 4d5/2"}, "method": {"name": "HSE06 without the valence electrons' spin–orbit coupling, with a core electron taken out of one atom in a supercell of 64 atoms, and the valence electrons relaxed (ΔSCF)", "program": "dft", "known_error": "In our tests without moments, this calculation in HSE06 put 15 measured lines of elements past Ti too low by 0.4 to 2.8 eV, so only differences between one element's crystals should be set against measurements."}, "notes": ["The hole leaves the supercell charged. The DFT code adds 0.51 eV for its periodic images, with the electrons' permittivity of 4.0 to 4.1 that it gives in r²SCAN.", "Counted from the valence band's top, an energy tells as much of that top as of the atom's charge, and a spectrum that is counted from the Fermi level would lie higher.", "The sites of Lu are numbered as the structure lists them, and a value without a site is the mean over its atoms.", "The energies are the calculation's own, with no measured line to set their scale. In the supercell, the DFT code's search for a lower state of the electrons was off. Satellites, vibrations and surfaces are left out.", "The remaining notes are on the crystal's structure and ground state.", "The gap in r²SCAN is typically 20 to 30% too narrow, by our tests."], "values": {"binding_energy_from_the_valence_band_top_eV": 187.42, "binding_energy_from_the_valence_band_top_by_site_eV": {"Lu1": 187.62, "Lu2": 187.23}, "counted_from": "the valence band's top"}, "structure": {"cell": {"a": 5.999, "c": 24.889}, "sites": [["Ba", "3a", 0, 0, 0], ["Ba", "6c", 0, 0, 0.4183], ["Lu", "6c", 0, 0, 0.157], ["Lu", "6c", 0, 0, 0.2819], ["O", "9d", 0.5498, 0, 0], ["O", "18f", 0.0121, 0.4611, 0.4436]], "relaxed_in": "r²SCAN", "starting_structure": "a calculated one from the Open Quantum Materials Database"}, "ground_state": {"method": "r²SCAN", "program": "dft", "energy_above_hull_meV_per_atom": 8, "magnetic_order": "none"}, "notes_on_the_results": {"notes": ["The same calculation in plain r²SCAN gives a mean of 189.01 eV. Part of that difference is the core's own, and alike in all of the element's crystals.", "The remaining notes are on the crystal's structure and ground state.", "The crystal lies 8 meV per atom above another structure of this formula, one from the Materials Project in space group R3."]}, "run_times": {"this_property": ["HSE06 single point (16 atoms, 16 k-points): 17 s on 16 vCPUs (AMD EPYC).", "r²SCAN DFPT permittivity and Born charges with their ground state (16 atoms, 49 k-points, 49-point k-mesh for the density and further k-points of its own for the field's response): 16 s on 16 vCPUs (AMD EPYC).", "pydefect, image-charge correction: 2 s on 4 vCPUs (AMD EPYC).", "HSE06 ΔSCF core-level binding energy from a ground state and a spin-polarised core-hole run, 2 runs (64 atoms, 4 k-points): 20 min each on 16 vCPUs (AMD EPYC).", "r²SCAN single point (16 atoms, 16 k-points): 8 s on 4 vCPUs (AMD EPYC).", "r²SCAN ΔSCF core-level binding energy from a ground state and a spin-polarised core-hole run, 2 runs (64 atoms, 4 k-points): 52 to 56 s each on 16 vCPUs (AMD EPYC).", "Together these used 11 vCPU-hours."]}}